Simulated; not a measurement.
{"formula": "Pb2ZrTiO6", "space_group": "R3m", "property": "a dopant's or impurity's charge states, levels and formation energy", "of": {"defect": "Pt on Ti's site"}, "series": ["Guests on Ti's site in Pb2ZrTiO6 (R3m)", "Pt on Ti's site in different crystals"], "results": {"r²SCAN": {"method": {"name": "r²SCAN supercell at one k-point, searched from several starting structures in PBEsol, corrected for its size, and set against HSE06's band edges, with the energies of the states that are stable or nearly so from a larger supercell of 130 atoms", "program": "VASP 6.6.1 for the supercells and the alignment of the band edges, and our DFT code for the host's permittivities, gap in HSE06 and competing phases, with our own scripts for the search, the relaxations and the size correction", "known_error": "As it's run here, against 33 measured levels of 4d and 5d metals on a site (21 in Si or Ge), this method was 0.18 eV off on average, or 14% of the gap (35% at worst), and mostly too high, where guessing mid-gap is 26% off. Any that it didn't find in the gap (5) count as at its edge. That passed our mark. The tests of the method as it's run here weren't blind: the calculation, and our rules for which values count, were refined after results on those cases had been seen, though nothing was fitted to them. Localised holes have come out as much as 0.8 eV too deep, which for Zn in Ga₂O₃ was 108% of the measured depth. Formation energies were checked only for 8 interstitial 3d metals in Si, and were 0.43 eV (16%) from measured ones on average, and mostly too low.", "formation_energies": "They are VASP's, all lowered by 0.02 eV, which is our DFT code's difference from it on single points at a charge of 0, each with its own elements. That is because VASP's PAW files here are lighter."}, "values": {"host_band_gap_in_HSE06_eV": 3.88, "stable_charges": [4, 1, 0, -2], "further_charges_may_be_stable": true, "transition_levels": [{"charges": "+4/+1", "above_valence_band_eV": null, "below_conduction_band_eV": null}, {"charges": "+1/0", "rests_on": "the carrier's orbital in the distorted cell without it, which avoids self-interaction", "above_valence_band_eV": 0.68, "below_conduction_band_eV": 3.2, "kind": "hole localised at the defect"}, {"charges": "0/-2", "above_valence_band_eV": 2.74, "below_conduction_band_eV": 1.14}], "formation_energy_with_fermi_level_at_valence_band_top_eV": {"+4": null, "+2": -0.51, "+1": -0.22, "0": 0.46, "-1": 3.38, "-2": 5.93}, "formation_energy_with_fermi_level_in_mid_gap_eV": 0.46, "growth_for_these_energies": {"favours_the_defect": "most", "chemical_potentials_from_elements_at_0_K_eV": {"Pt": -0.12, "Ti": -8.05}, "in_equilibrium_with": ["the phases into which the crystal would decompose, in its place", "O₂ gas at 1000 K and 1 bar", "solid PbPt₂O₄ from the Materials Project", "solid PbO from the Materials Project", "solid PbTiO₃ from the Materials Project"]}, "unpaired_electrons": {"+4": null, "+1": 1, "0": 0, "-2": 0}, "capture_of_a_carrier": {"charge_before": -2, "captures": "hole", "zero_phonon_line_eV": 2.55, "relaxation_energy_eV": 1.81, "huang_rhys_factor": null, "classical_barrier_to_nonradiative_capture_eV": 0.07, "emission_peak_if_radiative_eV": null, "emission_width_at_300_K_eV": null}}, "bader_charges": {"method": "Bader's partition of r²SCAN's density in our DFT code, on VASP's structures and spins, in units of e. They are usually much smaller than formal charges.", "by_the_cell's_charge": {"+4": {"guest": 1.87, "atom_that_it_replaces": 2.35, "nearest_neighbours": [{"element": "O", "count": 6, "mean_charge": -1.08, "in_the_perfect_crystal": -1.3}]}, "0": {"guest": 1.7, "atom_that_it_replaces": 2.35, "nearest_neighbours": [{"element": "O", "count": 6, "mean_charge": -1.19, "in_the_perfect_crystal": -1.3}]}, "−2": {"guest": 0.88, "atom_that_it_replaces": 2.35, "nearest_neighbours": [{"element": "O", "count": 4, "mean_charge": -1.2, "in_the_perfect_crystal": -1.29}]}}}, "second_code": {"method": "Our DFT code repeated the stable states in r²SCAN as single points on VASP's structures and spins, with its own PAW files and its own energies of the elements. It then searched each for a lower electronic state, with the spin free and the atoms held. The structures, the band edges, any change in a larger supercell and any hydrogen-like estimate are taken from the first calculation, so those aren't checked. For a localised carrier only the closed shell at its structure was repeated, since its energy is taken from that.", "levels_above_valence_band": {"(+1/0)": {"VASP_eV": 0.68, "dft_eV": 0.69, "difference_as_percent_of_the_gap": 0.4}, "(0/−2)": {"VASP_eV": 2.74, "dft_eV": 2.72, "difference_as_percent_of_the_gap": -0.4}}, "formation_energy_from_the_elements_in_mid_gap": {"VASP_eV": 8.41, "dft_eV": 8.39, "difference_as_percent": -0.2}, "search_by_charge": {"+4": "It found no state more than 0.05 eV lower.", "0": "It found no state more than 0.05 eV lower.", "−2": "It found no state more than 0.05 eV lower."}}, "g0w0": {"method": "Our DFT code ran G₀W₀ from r²SCAN, without spin–orbit coupling, on the host's own cell, with a k-mesh of 4×4×4, and on the defect's closed shells, with the supercell's 60 sites and one k-point. A closed shell's quasiparticle gives the level with the atoms held, and our own code corrects that for the cell's size, taking its charge as a point. VASP's energy of the relaxation that follows is added where an electron leaves, and subtracted where one arrives. A level that takes several electrons at once is the mean of its steps. These levels weren't converged in the cell's size or checked against measurements, and a d or f level can depend strongly on the functional from which G₀W₀ starts.", "host's_gap_eV": 4.11, "levels": {"(0/−2)": {"r²SCAN's_level_as_percent_of_HSE06's_gap": 71, "no_value_in_G₀W₀": "Some of the charge went to a band."}}}}, "HSE06": {"method": {"name": "HSE06 supercell at one k-point, with the atoms relaxed from where r²SCAN left them after a search in PBEsol, and corrected for its size, with r²SCAN's changes of energy in a larger supercell of 130 atoms", "program": "Our DFT code, after the semilocal runs in VASP 6.6.1, with our own scripts for the search, the relaxations and the size correction", "known_error": "As it's run here, against 33 measured levels of 4d and 5d metals on a site (21 in Si or Ge), this method was 0.12 eV off on average, or 10% of the gap (32% at worst), and mostly too high, where guessing mid-gap is 26% off. Any that it didn't find in the gap (6) count as at its edge. That passed our mark. The tests of the method as it's run here weren't blind: the calculation, and our rules for which values count, were refined after results on those cases had been seen, though nothing was fitted to them. It usually binds a localised hole less deeply than the study in r²SCAN does."}, "values": {"stable_charges": null, "transition_levels": null}}, "DD-RSH-CAM": {"method": {"name": "DD-RSH-CAM supercell at one k-point, with the atoms relaxed from where r²SCAN left them after a search in PBEsol, and corrected for its size, with r²SCAN's changes of energy in a larger supercell of 130 atoms", "program": "Our DFT code, after the semilocal runs in VASP 6.6.1, with our own scripts for the search, the relaxations and the size correction", "known_error": "As it's run here, against 31 measured levels of 4d and 5d metals on a site (21 in Si or Ge), this method was 0.17 eV off on average, or 13% of the gap (32% at worst), and mostly too high, where guessing mid-gap is 25% off. Any that it didn't find in the gap (6) count as at its edge. That passed our mark. It gave no value for 2 more. The tests of the method as it's run here weren't blind: the calculation, and our rules for which values count, were refined after results on those cases had been seen, though nothing was fitted to them. Localised holes have come out over 1 eV too deep, which for Li in MgO is over 150% of the measured depth."}, "values": {"stable_charges": null, "transition_levels": null}}}, "formation_energy_from_the_elements_in_mid_gap": {"about": "The guest comes from its element at 0 K, and any atom that it replaces returns to its own, so no compound limits their chemical potentials. The Fermi level is in the middle of HSE06's gap, and each method has its own lowest charge there. The elements have r²SCAN's structures and magnetic orders in each method, but for weak moments and moves worth under 0.05 eV, and any change that r²SCAN found in a larger supercell is added in each. Unless it's noted otherwise, the r²SCAN and rev-vdW-DF2 values are VASP's, shifted by our DFT code's difference from it on single points in r²SCAN. The HSE06 value comes from the same code and supercells as its levels, with no dispersion forces. The rev-vdW-DF2 value comes from single points in VASP on r²SCAN's structures and spins, at each charge within 0.5 eV of the lowest in r²SCAN. HSE06's and rev-vdW-DF2's formation energies haven't been checked against measurements.", "r²SCAN": {"program": "VASP, shifted towards our DFT code", "charge": 0, "energy_eV": 8.39}, "HSE06": {"no_value": "It isn't settled in this method."}, "rev-vdW-DF2": {"program": "VASP, shifted towards our DFT code", "charge": 0, "energy_eV": 8.05}, "agreement": {"on_the_sign": "they agree", "spread_eV": 0.34, "spread_as_percent_of_the_mean_size": 4}}, "explaining_quantities": {"about": "These are for the first supercell, and the charges that came out stable, except those whose energy is only an estimate. Each functional relaxes from the last one's structure, and stops once it's predicted to gain under 8 meV more (16 in r²SCAN, after its first step), so distances may be a few hundredths of an Å off its own minimum, or still the last one's. One k-point can split bonds that should be equal, by as much as 6% for a soft centre in a narrow gap, and so a splitting of that size doesn't show a real distortion. A guest's move off its site may be false too. Orbitals are Kohn–Sham ones at the supercell's one k-point, which misses the band edges, and count from that functional's own valence-band top with no correction for the cell's charge, so they aren't transition levels. The nearest atoms needn't all be bonded.", "host_band_edges_on_r²SCAN's_structure_with_the_mean_potentials_aligned": {"r²SCAN": {"valence_band_top_eV": 0.0, "conduction_band_bottom_eV": 2.99}, "HSE06": {"valence_band_top_eV": -0.43, "conduction_band_bottom_eV": 3.45}}, "host_static_permittivity_in_r²SCAN_principal_values": [30.0, 177.4, 177.4], "r²SCAN": {"moments_and_shares": "within VASP's atomic spheres", "nearest_atoms_of_the_replaced_atom_Å": {"O": [1.9, 1.9, 1.9, 2.07, 2.07, 2.07]}, "by_charge": {"+4": {"is_settled": false, "nearest_atoms_Å": {"O": [1.97, 1.98, 1.98, 1.99, 2.01, 2.04]}, "guest_off_its_site_Å": 0.11, "largest_move_of_a_host_atom_Å": 0.65, "the_cell's_moment_μB": 0, "highest_filled_orbital": {"eV": 0.05, "percent_on_the_guest": 22}, "lowest_empty_orbital": {"eV": 0.39, "percent_on_the_guest": 15}}, "+1": {"nearest_atoms_Å": {"O": [1.95, 1.96, 1.97, 1.98, 2.0, 2.01]}, "guest_off_its_site_Å": 0.12, "largest_move_of_a_host_atom_Å": 0.34, "percent_of_the_trapped_carrier_on_the_guest": 46}, "0": {"nearest_atoms_Å": {"O": [2.0, 2.01, 2.01, 2.01, 2.02, 2.02]}, "guest_off_its_site_Å": 0.12, "largest_move_of_a_host_atom_Å": 0.32, "the_cell's_moment_μB": 0, "highest_filled_orbital": {"eV": 0.15, "percent_on_the_guest": 38}, "lowest_empty_orbital": {"eV": 2.98, "percent_on_the_guest": 22}}, "-2": {"nearest_atoms_Å": {"O": [2.0, 2.0, 2.04, 2.06, 2.88, 2.89]}, "guest_off_its_site_Å": 0.75, "largest_move_of_a_host_atom_Å": 0.66, "the_cell's_moment_μB": 0, "highest_filled_orbital": {"eV": 0.74, "percent_on_the_guest": 60}, "lowest_empty_orbital": {"eV": 3.03, "percent_on_the_guest": 21}}}}}, "structure": {"host": {"relaxed_in": "r²SCAN", "relaxed_by": "our DFT code", "cell": {"a": 5.734, "c": 14.243}, "sites": [["Pb", "3a", 0, 0, 0], ["Pb", "3a", 0, 0, 0.4975], ["Zr", "3a", 0, 0, 0.7297], ["Ti", "3a", 0, 0, 0.2297], ["O", "9b", 0.1667, 0.8333, 0.2936], ["O", "9b", 0.1768, 0.8232, 0.7988]], "starting_structure": "a calculated one from the Materials Project"}, "defect_in_r²SCAN": {"supercell_vectors_Å": [[5.734, -6.621, -4.748], [-2.867, 8.276, -4.748], [5.734, 6.621, 4.748]], "the_16_nearest_atoms_from_the_guest_by_charge_Å": {"+4, not settled": [["O", 1.33, -1.02, 1.02], ["O", -1.45, -0.33, 1.3], ["O", -1.33, 0.98, -1.09], ["O", 1.4, 0.41, -1.35], ["O", 0.62, 1.64, 0.98], ["O", -0.42, -1.66, -1.11], ["Pb", 2.87, -1.62, -0.88], ["Pb", 0.12, 0.02, -3.44], ["Pb", 0.03, 3.33, -0.93], ["Pb", -2.97, -1.71, -0.94], ["Pb", 2.84, 1.58, 1.71], ["Pb", -2.88, 1.59, 1.63], ["Pb", -0.1, -3.38, 1.52], ["Pb", -0.15, -0.07, 3.74], ["Zr", -2.87, 1.62, -2.26], ["Zr", -0.02, -3.29, -2.28]], "+1": [["O", -1.4, -0.79, 1.1], ["O", 1.44, -0.85, 1.02], ["O", -1.37, 0.84, -1.14], ["O", 1.33, 0.79, -1.23], ["O", 0.09, 1.66, 1.12], ["O", -0.02, -1.57, -1.24], ["Pb", 0.22, -0.12, -3.38], ["Pb", 0.17, 3.33, -0.85], ["Pb", 2.84, -1.83, -0.86], ["Pb", -3.01, -1.73, -0.86], ["Pb", 2.79, 1.62, 1.57], ["Pb", -2.89, 1.62, 1.57], ["Pb", -0.07, -3.31, 1.57], ["Pb", -0.03, -0.02, 3.89], ["Zr", -2.82, 1.64, -2.26], ["Zr", -0.03, -3.34, -2.27]], "0": [["O", -1.38, 0.86, -1.16], ["O", 0.0, -1.57, -1.25], ["O", 1.44, -0.91, 1.07], ["O", 1.37, 0.81, -1.24], ["O", 0.09, 1.67, 1.13], ["O", -1.44, -0.87, 1.13], ["Pb", 0.22, -0.08, -3.35], ["Pb", 2.8, -1.8, -0.84], ["Pb", 0.18, 3.32, -0.85], ["Pb", -2.95, -1.66, -0.83], ["Pb", -0.09, -3.17, 1.54], ["Pb", 2.78, 1.65, 1.57], ["Pb", -2.85, 1.64, 1.57], ["Pb", -0.02, 0.03, 3.9], ["Zr", -2.8, 1.68, -2.26], ["Zr", -0.03, -3.34, -2.28]], "-2": [["O", -0.92, 1.77, 0.2], ["O", 1.11, -1.66, 0.18], ["O", 1.26, 0.77, -1.41], ["O", -1.67, -1.03, 0.64], ["O", -0.41, -1.83, -2.19], ["O", -1.81, 0.53, -2.19], ["Pb", 2.52, 1.42, 0.85], ["Pb", -0.16, -0.19, 3.15], ["Pb", -2.74, -1.54, -1.54], ["Pb", -0.62, 3.05, -1.63], ["Pb", 2.32, -2.09, -1.68], ["Pb", -0.31, -3.45, 0.84], ["Pb", -3.23, 1.4, 0.83], ["Zr", -0.38, 3.13, 1.79], ["O", 2.38, -0.17, 2.76], ["Zr", 2.57, -1.93, 1.75]]}}}, "notes": {"on all the methods": ["Charges from +5 to −2 were calculated, in a supercell of 60 atoms whose images lie 10.0 Å apart. There, at one mean-value k-point, away from Γ, VASP relaxed 112 defect structures with PBEsol, and then, with r²SCAN, the best at each charge that the defect held. A relaxation stops, often at its first step in the second functional, once it is predicted to gain under 4 meV more in the first or 8 meV in the second (16 after its first step), and that gain is counted. One that runs out of steps may have up to 50 meV left. The size correction (after Kumagai and Oba) uses a static permittivity of 30 to 177 by axis. Of the structures in PBEsol, 52 began from random distortions, at charges of +4, +3, +2, +1, 0, −1 and −2, and six of these came to no usable end. Where PBEsol left other forms near the best there, the lowest few were relaxed in r²SCAN too. Last, three in PBEsol began from the best structure of a nearby charge. That stage found no clearly lower state that is counted. Since the first supercell's size can decide between close structures, one more of them, at a charge of −2, was relaxed in r²SCAN in a larger one too. So was one that came of relaxing a winner's structure at a nearby charge in the first supercell, at a charge of −1. For the charge −2 such a structure lies 0.17 eV (5% of HSE06's gap) below the earlier choice there, and 0.06 eV below it in the first supercell. It takes that one's place in both cells. A structure that was replaced didn't go on to the hybrids, in which it could be the lower. Its best at +5 was so far from stable in PBEsol that it was taken no further.", "An electron that might trap itself beside it wasn't sought.", "Every value leaves out spin–orbit coupling, which in r²SCAN narrows the host's gap by 0.03 eV (1%). It is strong in the 5d shell of Pt, so any level or spin that involves that shell is less sure.", "The host was relaxed with its symmetry kept. On a coarser k-mesh that both codes took, VASP's gap with the supercell's PAW files differs from our DFT code's in HSE06 by −0.056 eV (−1.4%), and in DD-RSH-CAM by +0.013 eV (+0.3%). The conduction-band bottom is set by our DFT code's gap, so depths below it from VASP's cells would change by as much against VASP's own.", "DD-RSH-CAM's share of exact exchange comes from the electronic permittivity in r²SCAN, and wasn't made self-consistent. Fitted to the screening in the random-phase approximation on r²SCAN's bands, its inverse range is 1.40 Å⁻¹.", "The search can still miss a lower structure. In 91 settled defects of a random sample, twelve further random starting structures at each charge that they held lowered the least energy at some Fermi level by over 0.1 eV in 11, in r²SCAN's first supercell. The median of those falls was 0.4 eV (17% of the gap), and the largest 1.9 eV. Counting unstable charges too, 27 of 424 states fell by over 0.1 eV. This record's values include no such further random structures.", "To scale any error here, 0.1 eV is 2.6% of this crystal's gap in HSE06. The tests and other runs of ours that the methods' notes cite mostly used earlier builds of the programs."], "on r²SCAN": ["Aligned by the mean electrostatic potential, HSE06's valence-band top lies 0.43 eV below r²SCAN's, and its conduction-band bottom 0.46 eV above r²SCAN's, whose gap is 2.99 eV with the supercell's settings. Unless it is said below, a deep level stays put while those edges move, so its depth changes by that edge's shift.", "With r²SCAN, VASP also relaxed the states that are stable or nearly so in a larger supercell, of 130 atoms whose images lie 12.8 Å apart, and corrected them likewise. That changed their energies by +0.22 eV at +4, +0.16 eV at +3, +0.07 eV at +2, +0.06 eV at +1, +0.04 eV at +1 with the hole trapped, +0.01 eV at +1 with the hole trapped in another way, −0.01 eV at 0, −0.07 eV at −1 and −0.02 eV at −2. The results include those changes, while the structures and the relaxation that follows a capture are the first cell's. Any other charge takes the change of the nearest one that was repeated without a trapped carrier, or of that one's earlier structure where the larger cell chose another. Counting from the valence-band top, and with the structures that the larger cell chose, the first cell alone gave (+4/+1) at 0.48 eV; (+1/0) at 0.72 eV; (0/−2) at 2.74 eV. Not all of that is settled.", "At the level (+1/0) the hole is localised on a single Pt (one with 6 O neighbours). Its energy is taken from the orbital that it empties, in the distorted cell with that orbital filled, since r²SCAN would spread it out, and moves with the valence-band top from r²SCAN to HSE06. The level (0/−2) takes more than one electron at once (negative U), and there the charge −1 lies 0.18 eV higher.", "At a charge of 0, it has 6 O at 2.01 Å, where Ti had 6 O at 1.89 to 2.09 Å. At a charge of −2, it has 4 O at 2.00 to 2.06 Å, where Ti had 6 O at 1.89 to 2.09 Å (of which 2 O are now 2.88 Å away), and lies 0.7 Å off the site. At a charge of +4, it has 6 O at 1.97 to 2.04 Å, where Ti had 6 O at 1.89 to 2.09 Å. At a charge of +1 the defect has the localised hole. 46% of its orbital is on one Pt, with 25% in all on two O nearby. The Pt's 6 bonds to O, of 2.01 Å, shorten by between 0.00 and 0.07 Å.", "These energies put the crystal 31 meV per atom above its competing phases of other formulas, so it is taken as level with them, which narrows the chemical potentials' range or fixes them.", "At a charge of −2 the defect can capture a hole from the valence-band top, which frees 2.55 eV. The atoms then move, by 17.8 amu^½ Å in mass-weighted distance, and give 1.81 eV to phonons, so the emission peaks at 0.74 eV. Of that relaxation, 0.30 eV is the correction for the cell's size, mostly for the ions' polarisation beyond it. The motion and its forces are only those within the cell. By the forces that set off that motion, the phonons' mean energy is 26 meV. That makes the band 0.51 eV wide at half its height in the cold, and 0.75 eV at 300 K. The two states' parabolas cross 0.07 eV up, which is the classical barrier to capture without light. Any error in HSE06's gap passes into these energies. This capture is at the level (−1/−2), 2.55 eV above the valence-band top and 1.33 eV below the conduction-band bottom. That isn't among the levels above, since the state at a charge of −1 misses being stable by 0.18 eV where it comes nearest. In that state, with one unpaired electron and 61% of the atoms' spin on one Pt, it has 6 O at 2.03 to 2.23 Å, where Ti had 6 O at 1.89 to 2.09 Å. Stiff modes rule the phonons' mean energy, and far softer ones the atoms' motion, so that Huang–Rhys factor can't be trusted. This isn't the light of a transition within Pt's own d or f shells, which wasn't calculated. By these energies so much of what the capture frees goes to phonons that it would hardly give light, so its peak and width are only for information. In our tests of an earlier version of this method in GaN, emission peaks were 0.15 to 0.9 eV too low, or 4 to 26% of its gap.", "At a charge of +5 and +4 at least one starting structure didn't settle, or moved atoms too far out for this cell, and is left out. Where Pt has a partly filled d or f shell, its levels are less sure, since r²SCAN misplaces such a shell. The spin isn't settled, since in the first supercell, with two unpaired electrons the charge of +4 lies only about 0.03 eV higher than with none. The search stops at a charge of +5, though the defect may have more electrons to lose. So a level may be missing, and the formation energy too high where the Fermi level is low. Runs beyond it were made, but some didn't settle or moved atoms too far out for this cell.", "These numbers aren't settled, and are only for information. With the Fermi level at the valence-band top, the formation energy came out at −1.46 eV at a charge of +4 and −0.86 eV at +3. Counted from the valence-band top, the runs put the level (+4/+1) at 0.41 eV.", "O₂ is taken as no richer than at 1000 K and 1 bar, and all else is at 0 K. With the Fermi level less than 0.22 eV above the valence-band top, or less than 0.92 eV below the conduction-band bottom, its energy is below zero, so it would form until it had pushed the Fermi level back.", "The energy at a charge of +4 and the levels beside it aren't settled, since they turn on whether one of its orbitals shifts with a band edge from r²SCAN to HSE06. In GaN, two holes that spread as far over their neighbours as this one still came out about 0.2 eV too deep, or 6% of its gap, in the larger supercell. In such a compound of Pb and Ti, HSE06's gap may be too wide as well as too narrow, and the levels' depths err with it. The edges' error also passes into the formation energies of charged states, and of those with a shallow or localised carrier.", "The chemical potentials rest on energies at 0 K in r²SCAN, by our DFT code, of the elements, the host and any competing phases, each relaxed within its symmetry and searched for lower magnetic states in small cells. Those phases were picked from lists of known and predicted crystals by earlier calculations and learned potentials' estimates, so one may have been missed. Unmeasured cells that seem to be only the host with a little of the guest weren't counted.", "Only the nearest neighbours are listed, so longer bonds may be left out."], "on HSE06": ["Our DFT code then relaxed the perfect cell and nine of the defect's structures in HSE06, on the same lattice. The perfect cell's atoms moved by up to 0.04 Å, which gained 0.07 eV, and the defect's structures were given the same moves beforehand. The valence-band top and the gap of 3.92 eV are HSE06's by our DFT code for the crystal's own cell, whose atoms were relaxed likewise, but on a k-mesh and with its symmetry kept. That widened the gap by 0.04 eV.", "At each structure's end our DFT code searched for a lower electronic state, with the net spin free. The atoms were held in that search, so it can miss a state that is lower only once they have moved. For the states that count it found none more than 0.03 eV lower.", "With r²SCAN, VASP also relaxed the states that are stable or nearly so in a larger supercell, of 130 atoms whose images lie 12.8 Å apart, and corrected them likewise. That changed their energies by +0.22 eV at +4, +0.16 eV at +3, +0.07 eV at +2, +0.04 eV at +1, −0.01 eV at 0, −0.07 eV at −1 and −0.02 eV at −2. HSE06 wasn't run in that cell, and its energies at those charges are given the same changes. Any other charge takes the change of the nearest one that was repeated without a trapped carrier, or of that one's earlier structure where the larger cell chose another. Where its own hole is spread and not trapped, that state takes the change of the one without it.", "Its levels in HSE06 aren't settled, since not every run finished soundly.", "Counting from the valence-band top, the study from r²SCAN's energies, in HSE06's gap of 3.88 eV on r²SCAN's structure, has (+4/+1) at 0.41 eV; (+1/0) at 0.67 eV; (0/−2) at 2.74 eV. That study's energy at a charge of +1 isn't plain r²SCAN's, whose self-interaction tends to spread a carrier. The trapped hole's energy is taken from its orbital, as calculated in the same structure without that carrier. Not all of that study's levels are settled.", "These further numbers aren't settled. A state at a charge of +4 isn't counted, since in the hybrid even the atoms far from the defect moved a long way. If it is counted, then by HSE06's own states, at +4, +3, +2, +1, 0, −1 and −2, the metastable (+1/0) lies 0.30 eV above the valence-band top, (+4/0) lies 0.38 eV above the valence-band top and (0/−2) lies 1.27 eV below the conduction-band bottom."], "on DD-RSH-CAM": ["Our DFT code then relaxed the perfect cell and nine of the defect's structures in DD-RSH-CAM, on the same lattice. The perfect cell's atoms moved by up to 0.06 Å, which gained 0.17 eV, and the defect's structures were given the same moves beforehand. The valence-band top and the gap of 4.42 eV are DD-RSH-CAM's by our DFT code for the crystal's own cell, whose atoms were relaxed likewise, but on a k-mesh and with its symmetry kept. That widened the gap by 0.05 eV. DD-RSH-CAM's share of exact exchange falls from 100% at short range to 16% at long range, which is the inverse of the crystal's electronic permittivity, and is half way between at 0.3 Å. Where a band edge is made of d levels whose shell isn't full, DD-RSH-CAM's gap can be far too wide: by 1 to 3 eV in the monoxides from MnO to NiO (Liu et al., 2020, J. Phys.: Condens. Matter 32, 015502). In our tests it is 0.7 eV too wide in TiO₂, whose shell is empty, and in LiCoO₂, whose cobalt has no moment, it is 6.5 eV where HSE06 gives 4.2.", "At each structure's end our DFT code searched for a lower electronic state, with the net spin free. The atoms were held in that search, so it can miss a state that is lower only once they have moved. For the states that count it found none more than 0.03 eV lower.", "With r²SCAN, VASP also relaxed the states that are stable or nearly so in a larger supercell, of 130 atoms whose images lie 12.8 Å apart, and corrected them likewise. That changed their energies by +0.22 eV at +4, +0.16 eV at +3, +0.07 eV at +2, +0.04 eV at +1, −0.01 eV at 0, −0.07 eV at −1 and −0.02 eV at −2. DD-RSH-CAM wasn't run in that cell, and its energies at those charges are given the same changes. Any other charge takes the change of the nearest one that was repeated without a trapped carrier, or of that one's earlier structure where the larger cell chose another. Where its own hole is spread and not trapped, that state takes the change of the one without it.", "Its levels in DD-RSH-CAM aren't settled, since not every run finished soundly.", "Counting from the valence-band top, the study from r²SCAN's energies, in HSE06's gap of 3.9 eV, has (+4/+1) at 0.41 eV; (+1/0) at 0.67 eV; (0/−2) at 2.74 eV. That puts (+4/+1) 3.47 eV, (+1/0) 3.20 eV and (0/−2) 1.14 eV below HSE06's conduction-band bottom. That study's energy at a charge of +1 isn't plain r²SCAN's, whose self-interaction tends to spread a carrier. The trapped hole's energy is taken from its orbital, as calculated in the same structure without that carrier. Not all of that study's levels are settled.", "These further numbers aren't settled. A state at a charge of +4 isn't counted, since in the hybrid even the atoms far from the defect moved a long way. If it is counted, then by DD-RSH-CAM's own states, at +4, +3, +2, +1, 0, −1 and −2, (+4/+1) lies 0.53 eV above the valence-band top, (+1/0) lies 0.63 eV above the valence-band top and (0/−2) lies 1.64 eV below the conduction-band bottom."]}, "run_times": ["HSE06 single point, with a search for lower states, in our DFT code (60 atoms): 232 s on 8 vCPUs (AMD EPYC).", "HSE06 relaxation, with a search for lower states, in our DFT code, 10 runs (60 atoms): 218 to 3,482 s each on 8 vCPUs (AMD EPYC, Intel Xeon).", "HSE06 band edges of the host in our DFT code (10 atoms): 26 s on 16 vCPUs (AMD EPYC).", "HSE06 relaxation of the host's own cell in our DFT code (10 atoms): 149 s on 8 vCPUs (Intel Xeon).", "HSE06 band edges of the host in our DFT code (10 atoms): 80 s on 8 vCPUs (Intel Xeon).", "DD-RSH-CAM single point, with a search for lower states, in our DFT code (60 atoms): 562 s on 8 vCPUs (AMD EPYC).", "DD-RSH-CAM relaxation, with a search for lower states, in our DFT code, 10 runs (60 atoms): 348 to 11,099 s each on 8 vCPUs (AMD EPYC, Intel Xeon).", "DD-RSH-CAM band edges of the host in our DFT code (10 atoms): 46 s on 16 vCPUs (AMD EPYC).", "DD-RSH-CAM relaxation of the host's own cell in our DFT code (10 atoms): 126 s on 8 vCPUs (AMD EPYC).", "DD-RSH-CAM band edges of the host in our DFT code (10 atoms): 94 s on 8 vCPUs (AMD EPYC).", "r²SCAN single point, with a search for lower states, in our DFT code, 5 runs (60 atoms): 49 to 240 s each on 8 vCPUs (Intel Xeon).", "r²SCAN single point of a reference in our DFT code, 2 runs (1 to 2 atoms): 3 to 24 s each on 8 vCPUs (AMD EPYC, Intel Xeon).", "G₀W₀ of the host in our DFT code (10 atoms): 34 s on 16 vCPUs (Intel Xeon).", "G₀W₀ of a doped supercell in our DFT code, 2 runs (60 atoms): 47 to 201 s each on 16 vCPUs (AMD EPYC, Intel Xeon)."]}